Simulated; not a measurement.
{"formula": "C4H14N2O6P2Zn2", "space_group": "P2_1/c", "property": "relaxed structure and formation energy", "method": {"name": "r²SCAN+rVV10", "program": "dft", "known_error": "On molecular and organic crystals with hydrogen in our tests, none with a Hubbard U, it put 14 formation energies 0.1 eV per atom below their measured enthalpies, and made volumes 5% too small, on average. Its competing phases and elements may have used any of our builds. Put on one zero, their energies agreed within 0.13 meV per atom in nine of ten, but about one magnetic run in fifty ended in another state."}, "notes": ["The hull is built from a list of measured and predicted phases of these elements, in the same method. Most of those were relaxed by a learned potential and then loosely by DFT, which in a few left the potential's cell as it was.", "The formation energy leaves out zero-point energy, which matters with so much hydrogen, and in our tests those of compounds rich in N–H bonds lay 0.06 to 0.19 eV per atom below their measured enthalpies.", "An organic compound can lie far above the hull and still keep, since its bonds change only over high barriers.", "The groups are judged by their atoms' distances, and leave out bonds to metals.", "A label such as H1 counts that element's sites, in the structure's order.", "The formation energy is relative to N₂ molecules, H₂ molecules, hcp Zn, graphite, black P (measured enthalpies usually start from red P or else from white P, which lies higher) and O₂ molecules.", "Our list of phases has no other structure of this formula, so none was compared.", "The gap in r²SCAN+rVV10 is typically 20 to 30% too narrow, by our tests."], "caution": "Some of these results are doubtful; see the notes after them.", "values": {"formation_energy_eV_per_atom": -0.852, "energy_above_hull_meV_per_atom": 64, "cohesive_energy_eV_per_atom": 4.21, "band_gap_eV": 5.72, "gap_is_direct": true, "least_direct_gap_eV": 5.72, "density_g_per_cm3": 2.39, "volume_Å3_per_atom": 8.78, "magnetic_order": "none", "covalent_groups_of_non_metals_per_formula_unit": {"C4H12N2": 1, "HPO3": 2}, "dimensions_of_bonding": 3, "is_polar": false, "nearest_neighbours_Å": {"N–H": 1.02, "H–C": 1.09, "H–P": 1.4, "P–O": 1.52, "Zn–O": 1.94}, "neighbours": {"N": "2 H at 1.02 Å (105° apart), 1 C at 1.48 Å and 1 Zn at 2.00 Å (C–N–Zn 116°)", "H1 and H2": "1 N at 1.02 Å, facing 1 O at 2.11 to 2.21 Å (N–H···O 139 to 163°)", "H3": "1 P at 1.40 Å", "H4, H5, H6 and H7": "1 C at 1.09 to 1.10 Å", "Zn": "3 O (1 at 1.94 and 2 at 1.95 Å) and 1 N at 2.00 Å [ZnO₃N tetrahedron, angles 98 to 122°]", "C1": "2 H at 1.09 and 1.10 Å (107° apart), 1 N at 1.48 Å and 1 C at 1.52 Å (N–C–C 113°)", "C2": "2 H at 1.09 and 1.10 Å (107° apart) and 2 C at 1.52 Å (C–C–C 114°)", "P": "1 H at 1.40 Å and 3 O (2 at 1.52 and 1 at 1.54 Å)", "O1, O2 and O3": "1 P at 1.52 to 1.54 Å and 1 Zn at 1.94 to 1.95 Å (P–O–Zn 123 to 132°)"}, "shortest_distances_of_other_pairs_Å": {"Zn–Zn": 3.92}, "lowest_mixture_of_other_formulas": [{"formula": "CH4", "space_group": "I-43m", "share_of_atoms": 0.377, "formation_energy_eV_per_atom": -0.258, "structure_is_from": "the Materials Project"}, {"formula": "NH4ZnPO4", "space_group": "P6_3", "share_of_atoms": 0.327, "formation_energy_eV_per_atom": -1.46}, {"formula": "NH4Zn4(NH3)(PO4)3", "space_group": "P-1", "share_of_atoms": 0.185, "formation_energy_eV_per_atom": -1.649, "structure_is_from": "the Materials Project"}, {"formula": "C", "share_of_atoms": 0.058}, {"formula": "Zn4P6ON12", "space_group": "I-43m", "share_of_atoms": 0.045, "formation_energy_eV_per_atom": -0.74, "structure_is_from": "the Materials Project"}, {"formula": "ZnP2", "space_group": "P4_32_12", "share_of_atoms": 0.008, "formation_energy_eV_per_atom": -0.312, "structure_is_from": "the Materials Project"}], "energy_above_that_mixture_meV_per_atom": 64}, "measured": ["Measured at an unlisted temperature: a = 8.471 Å, b = 8.249 Å, c = 8.080 Å and β = 96.09° (Ritchie and Harrison, Acta Crystallographica C, 2004; COD 2014595). The relaxed volume is 6.1% smaller. In the measured cell, the relaxed fractional coordinates put every atom but H within 0.11 Å of its measured place, and every H within 0.25 Å. A measured place of H is often rough, above all where it was found with X-rays, which hardly see H and put it too near the atom that it is bonded to.", "Measured: volume 9.36 Å³/atom (293 K, diffraction)."], "structure": {"cell": {"a": 8.289, "b": 8.046, "c": 7.929, "beta": 94.73}, "sites": [["N", "4e", 0.2113, 0.1457, 0.4383], ["H", "4e", 0.1434, 0.2515, 0.4301], ["H", "4e", 0.2077, 0.1064, 0.5606], ["H", "4e", 0.3497, 0.6587, 0.3679], ["H", "4e", 0.372, 0.2415, 0.2749], ["H", "4e", 0.3864, 0.5918, 0.1105], ["H", "4e", 0.4224, 0.2103, 0.9892], ["H", "4e", 0.4588, 0.5445, 0.8129], ["Zn", "4e", 0.1014, 0.5264, 0.7868], ["C", "4e", 0.3786, 0.1904, 0.4027], ["C", "4e", 0.4944, 0.0437, 0.4146], ["P", "4e", 0.1973, 0.6146, 0.419], ["O", "4e", 0.0945, 0.7286, 0.9213], ["O", "4e", 0.1282, 0.0121, 0.7873], ["O", "4e", 0.2301, 0.5375, 0.5938]], "relaxed_in": "r²SCAN+rVV10", "before_relaxation": {"source": "a measured one from the Crystallography Open Database", "space_group": "P2_1/c", "cell": {"a": 8.471, "b": 8.249, "c": 8.08, "beta": 96.09}, "sites": [["N", "4e", 0.2078, 0.1345, 0.4377], ["H", "4e", 0.1466, 0.2239, 0.4306], ["H", "4e", 0.2102, 0.0968, 0.5425], ["H", "4e", 0.3371, 0.6474, 0.3751], ["H", "4e", 0.3694, 0.2339, 0.3002], ["H", "4e", 0.4102, 0.583, 0.111], ["H", "4e", 0.4108, 0.2375, 0.9915], ["H", "4e", 0.4504, 0.5355, 0.8315], ["Zn", "4e", 0.1024, 0.5349, 0.7815], ["C", "4e", 0.3724, 0.1828, 0.4086], ["C", "4e", 0.4879, 0.043, 0.416], ["P", "4e", 0.195, 0.6102, 0.4166], ["O", "4e", 0.1022, 0.7326, 0.9122], ["O", "4e", 0.1246, 0.0118, 0.7873], ["O", "4e", 0.2208, 0.5382, 0.5897]]}}, "notes_on_the_results": {"notes": ["DFT reaches this structure both by itself and after a learned potential has taken the relaxation's first steps. No distortion of lower symmetry was looked for, except any that an order of spins or orbitals brings, so the crystal may be unstable against one.", "Its volume ends 6% smaller than in the measured structure from which it began.", "Through its 1 N and 3 O, Zn shares corners with 3 P. Through its 3 O, P shares corners with 3 Zn. That count leaves out C.", "No moments survive from a start with parallel spins.", "The band gap is direct, at the zone-boundary point k = (0.5, 0, 0). The valence bands are as high at Γ, to within 0.01 eV. Here k is in the reciprocal axes of the conventional cell."]}, "run_times": {"relaxation_and_ground_state": ["The learned potential PET-MAD, first guess at the structure, which DFT may not use (60 atoms): 38 s on 4 vCPUs (AMD EPYC).", "r²SCAN+rVV10 single point, 3 runs (60 atoms): from 16 s (3×3×3 k-mesh, spin-polarised) to 21 s (90 k-points) on 16 vCPUs (AMD EPYC), summing to 53 s.", "r²SCAN+rVV10 relaxation, 2 runs (60 atoms): 20 s (12 k-points, 9 steps) and 33 s (3×3×3 k-mesh, 10 steps) on 16 vCPUs (AMD EPYC).", "r²SCAN+rVV10 single point with band energies, 2 runs (60 atoms, 3×3×3 k-mesh): 14 s (bands at 22 k-points) and 25 s (bands at 65 k-points) on 16 vCPUs (AMD EPYC).", "Together these used 41 vCPU-minutes."]}}